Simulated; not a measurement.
{"formula": "Ag2In2SiSe6", "space_group": "Cc", "property": "band gap under pressure", "method": {"name": "r²SCAN+rVV10, from cells of slightly less and more volume with the shape and atoms relaxed, at 0 K", "program": "dft", "known_error": "In our tests of r²SCAN on nine mostly stiff crystals without moments, the gap's dE/d ln V was on average 1.0 eV from the measured one and its dE/dP 7 meV per GPa, though a soft crystal's error per GPa can be many times that."}, "notes": ["The remaining notes are on the crystal's structure and ground state.", "r²SCAN+rVV10 puts Cu's and Ag's filled d levels too high, so such a compound's gap is typically 0.6 to 1.1 eV too narrow, and can close."], "caution": "Some of these results are doubtful; see the notes after them.", "structure": {"cell": {"a": 12.702, "b": 7.45, "c": 12.642, "beta": 109.45}, "sites": [["Ag", "4a", 0, 0.0918, 0], ["Ag", "4a", 0.2013, 0.2931, 0.6633], ["In", "4a", 0.0198, 0.4047, 0.3087], ["In", "4a", 0.3376, 0.0598, 0.0079], ["Si", "4a", 0.2723, 0.2356, 0.25], ["Se", "4a", 0.0107, 0.2617, 0.494], ["Se", "4a", 0.1962, 0.0058, 0.8043], ["Se", "4a", 0.1976, 0.2674, 0.0619], ["Se", "4a", 0.2285, 0.4796, 0.335], ["Se", "4a", 0.392, 0.2391, 0.6214], ["Se", "4a", 0.4598, 0.2466, 0.2946]], "relaxed_in": "r²SCAN+rVV10", "starting_structure": "a calculated one from the Materials Project"}, "values": {"gap_slope_with_pressure_meV_per_GPa": -16.6, "gap_slope_with_log_volume_eV": 0.6, "least_direct_gap_slope_with_log_volume_eV": 0.6, "hydrostatic_bulk_modulus_GPa": 36.5}, "ground_state": {"method": "r²SCAN+rVV10", "program": "dft", "energy_above_hull_meV_per_atom": 0, "band_gap_eV": 0.85, "magnetic_order": "none"}, "notes_on_the_results": {"notes": ["With 2% less and more volume (steps of 0.02 in ln V), and the shape and atoms relaxed, the pressure changes by +0.77 and −0.69 GPa, which is a bulk modulus of 36.5 GPa. Each 1% of volume changes a by 0.30%, b by 0.37% and c by 0.31%, and the angles too.", "The r²SCAN+rVV10 gap changes by −10 meV when squeezed and by +14 meV when stretched, so dE/d ln V is 0.60 eV and dE/dP is −16.6 meV per GPa.", "The gap stays direct, so the least direct gap has nearly the same slope.", "A slope of under 1 eV in the volume is within the method's error, so even its sign is unsure."]}, "run_times": {"this_property": ["r²SCAN+rVV10 relaxation in a fixed cell, 7 runs (22 atoms, 75 k-points): from 69 s (3 steps) to 2.2 min (6 steps) on 16 vCPUs (AMD EPYC), summing to 12 min.", "r²SCAN+rVV10 single point with band energies, 3 runs (22 atoms, 48 k-points, bands at 14 k-points): 23 to 28 s each on 16 vCPUs (AMD EPYC), summing to 76 s.", "Together these used 3.6 vCPU-hours."]}}